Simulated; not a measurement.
{"formula": "C12H22ClNO4", "space_group": "P2_1", "property": "effective masses", "method": {"name": "r²SCAN+rVV10 without spin–orbit coupling or phonons, as the bare bands' conductivity masses, averaged over each edge's carriers at 300 K", "program": "The DFT code and BoltzTraP2 26.3.1"}, "notes": ["A carrier's mass is the harmonic mean over directions.", "The distance to the next band is the least at one k-point, among the states within 0.1 eV of the edge.", "A density-of-states mass gives the effective density of states at 300 K, and can lie under the conductivity mass where a band isn't parabolic.", "Values are capped at 50 mₑ. A heavier mass is only rough, and the interpolation's noise can make it far too light.", "Coordinates of k are in the reciprocal axes of the conventional cell.", "The remaining notes are on the crystal's structure and ground state.", "In a crystal of molecules, the gap in r²SCAN+rVV10 was typically 35 to 45% narrower than by G₀W₀ in our tests."], "values": {"electron_mass_mₑ": 36, "electron_masses_by_direction_mₑ": {"along a": 17, "along b": 46, "normal to the ab plane": "over 50"}, "electron_density_of_states_mass_mₑ": 15, "effective_density_of_conduction_states_at_300_K_per_cm3": 1.5e+21, "conduction_bottom_at": "zone-boundary point k = (0.5, 0, 0)", "distance_to_the_next_conduction_band_eV": 0.0, "hole_mass_mₑ": 18, "hole_masses_by_direction_mₑ": {"along b": 13, "at 3° from a": 15, "at 3° from the normal to the ab plane": 48}, "hole_density_of_states_mass_mₑ": 11, "effective_density_of_valence_states_at_300_K_per_cm3": 8.8e+20, "valence_top_at": "Γ", "distance_to_the_next_valence_band_eV": 0.0}, "structure": {"cell": {"a": 6.165, "b": 7.73, "c": 13.803, "beta": 100.13}, "sites": [["C", "2a", -0.009, 0, 0.3169], ["C", "2a", 0.0131, 0.5832, 0.5833], ["C", "2a", -0.0011, 0.6072, 0.3129], ["C", "2a", 0.0087, 0.612, 0.992], ["C", "2a", 0.0471, 0.6518, 0.2102], ["C", "2a", 0.1757, 0.8676, 0.3216], ["C", "2a", 0.1747, 0.5149, 0.1646], ["C", "2a", 0.2123, 0.1571, 0.4604], ["C", "2a", 0.3917, 0.0192, 0.4677], ["C", "2a", 0.3982, 0.9416, 0.3664], ["C", "2a", 0.4011, 0.4782, 0.2253], ["C", "2a", 0.4781, 0.8283, 0.8116], ["H", "2a", 0.0198, 0.0989, 0.2638], ["H", "2a", 0.0599, 0.4869, 0.5325], ["H", "2a", 0.0604, 0.6351, 0.9217], ["H", "2a", 0.0355, 0.4733, 0.3349], ["H", "2a", 0.0998, -0.0001, 0.0136], ["H", "2a", 0.0786, 0.223, 0.9857], ["H", "2a", 0.1076, 0.1798, 0.8394], ["H", "2a", 0.0747, 0.3981, 0.1524], ["H", "2a", 0.1392, 0.6844, 0.5907], ["H", "2a", 0.1668, 0.4396, 0.7138], ["H", "2a", 0.1744, 0.132, 0.6838], ["H", "2a", 0.2068, 0.2135, 0.5325], ["H", "2a", 0.2533, 0.2632, 0.4138], ["H", "2a", 0.3083, 0.6887, 0.0753], ["H", "2a", 0.3033, 0.4893, 0.0331], ["H", "2a", 0.3569, 0.916, 0.5174], ["H", "2a", 0.3824, 0.4476, 0.301], ["H", "2a", 0.4404, 0.0413, 0.3167], ["H", "2a", 0.4676, 0.0981, 0.134], ["H", "2a", 0.4475, 0.5736, 0.5009], ["H", "2a", 0.4796, 0.3383, 0.6299], ["H", "2a", 0.496, 0.0934, 0.7715], ["O", "2a", 0.14, 0.7179, 0.3773], ["O", "2a", 0.1807, 0.8035, 0.225], ["O", "2a", 0.281, 0.8276, 0.8111], ["O", "2a", 0.3874, 0.1978, 0.1578], ["N", "2a", 0.2101, 0.5778, 0.0657], ["Cl", "2a", 0.44, 0.374, 0.923]], "relaxed_in": "r²SCAN+rVV10", "starting_structure": "a measured one from the Crystallography Open Database"}, "ground_state": {"method": "r²SCAN+rVV10", "program": "dft", "energy_above_hull_meV_per_atom": 135, "magnetic_order": "none"}, "notes_on_the_results": {"notes": ["Electrons, whose edge lies at the zone-boundary point k = (0.5, 0, 0): 16.7 mₑ along a, 46.3 along b and 1000 normal to the ab plane, with a harmonic mean of 36.4. Their density-of-states mass, with all bands and valleys, is 15.5 mₑ. At the edge's own wavevector, the next band lies 0.07 eV higher. Among the states within 0.1 eV of the edge, that vertical distance falls to zero.", "The remaining notes are on the crystal's structure and ground state.", "Its volume ends 6% smaller than in the measured structure from which it began. The calculation leaves out thermal and zero-point expansion."], "on_the_method": {"known_error": "We have no test on crystals of molecules or on bands as narrow as its electrons' and holes', whose masses depend strongly on the functional, and whose real carriers often hop as small polarons."}}, "run_times": {"this_property": ["r²SCAN+rVV10 single point with band energies, 5 runs (80 atoms, 16 k-points): from 16 s (bands at 1 k-point) to 5.0 min (bands at 320 k-points) on 16 vCPUs, summing to 9.8 min.", "BoltzTraP2, band interpolation and Boltzmann transport (80 atoms, 6 bands, 99 irreducible k-points): 3 s on 4 vCPUs (AMD EPYC).", "Together these used 2.6 vCPU-hours."]}}